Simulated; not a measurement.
{"formula": "Sc2PtAl8", "space_group": "P4/mmm", "property": "plasma frequency and Fermi velocity", "method": {"name": "r²SCAN", "program": "The DFT code and BoltzTraP2 26.3.1", "known_error": "In our tests on 28 metals, its plasma frequencies missed the measured ones by 13% in the median and were mostly too high, most of all in the magnets Fe and FeSn, at 1.7 and 2.6 times the measured."}, "notes": ["BoltzTraP2 interpolated the bands from 276 irreducible k-points. The sums over the Fermi surface are at 300 K, without spin–orbit coupling. The plasma frequency is Drude's, unscreened. All electrons are taken to have one mean free path λ, which isn't calculated. Correlations that make electrons heavier are left out."], "structure": {"cell": {"a": 4.179, "c": 10.821}, "sites": [["Sc", "2g", 0, 0, 0.3147], ["Pt", "1a", 0, 0, 0], ["Al", "2e", 0, 0.5, 0.5], ["Al", "2h", 0.5, 0.5, 0.3093], ["Al", "4i", 0, 0.5, 0.1308]], "relaxed_in": "r²SCAN", "starting_structure": "a calculated one from the Alexandria database"}, "values": {"plasma_frequency_eV": 4.78, "rms_fermi_velocity_1e5_m_per_s": 7.01, "resistivity_times_mean_free_path_1e-16_ohm_m2": 16.1, "lowest_plasma_frequency_eV": 2.94, "highest_plasma_frequency_eV": 5.47, "resistivity_times_mean_free_path_along_best_axis_1e-16_ohm_m2": 12.8, "resistivity_times_mean_free_path_along_worst_axis_1e-16_ohm_m2": 33.4}, "ground_state": {"method": "r²SCAN", "program": "dft", "energy_above_hull_meV_per_atom": 24, "magnetic_order": "none"}, "notes_on_the_results": {"notes": ["The plasma frequency is 5.47 eV in the ab plane and 2.94 along c, with a root mean square of 4.78. On their own k-mesh, these sums have 0.31 states per eV and atom at the Fermi level.", "The resistivity times λ is 12.8 × 10⁻¹⁶ Ω m² in the ab plane and 33.4 along c, with a harmonic mean of 16.1."]}, "run_times": {"this_property": ["r²SCAN single point with band energies (11 atoms, 256 k-points, bands at 50 k-points): 11 s on 4 vCPUs (AMD EPYC).", "r²SCAN single point with band energies, 4 runs (11 atoms, 256 k-points): from 7 s (bands at 115 k-points) to 15 s (bands at 320 k-points) on 16 vCPUs (AMD EPYC), summing to 48 s.", "BoltzTraP2, band interpolation and Boltzmann transport, 3 runs (11 atoms, 5 bands): from 5 s (50 irreducible k-points) to 9 s (276 irreducible k-points) on 4 vCPUs (AMD EPYC), summing to 20 s.", "Together these used 15 vCPU-minutes."]}}